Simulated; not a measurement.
{"material": "amorphous SiO₂/largely crystalline HfO₂ with an oxide layer of 50% Ce and 50% Sr", "family": "dipole layers between amorphous silica and largely crystalline hafnia", "design": {"dopant": "Sr", "codopant": "Ce", "share": 50}, "added_cations_1e14_per_cm2": {"Ce": 3.63, "Sr": 3.63}, "method": "Learned potentials made this structure. NEP89 quenched the two films, and PET-MAD relaxed them, and then, with every mass set to 25 u, melted the middle of the stack at 5000 K, held it at 3200 K for 4.5 ps, cooled it to 1400 K in 9 ps and then to 100 K, and relaxed it. r²SCAN at 500 eV (PAW, Γ point, dipole correction) then relaxed it for up to 12 steps, towards 0.12 eV/Å. Atoms tagged 0 stayed where the potentials put them, and those tagged 2 moved as one body. The undoped stacks' and crystalline oxides' values were calculated beforehand in the DFT code, with the same PAW files. A threshold shift is the vacuum step of a blank, which is the same stack with a layer of HfO₂, less this stack's.", "check_against_measurements": "This method missed its check: for six elements, differences between mean shifts were 0.32 V off, where 0.25 was allowed and predicting no change gives 0.44. That supports a large change's direction, and not its size. The other quantities are unchecked. No measured shift was compared for Ce. Measured with Sr alone, in other stacks: the most negative of five caps of unknown dose (Kirsch et al., Applied Physics Letters, 2008), whose shifts were 0.25 to 0.6 V in size (Sivasubramani et al., VLSI Symposium 2007).", "limits": "There is no silicon channel, gate metal or fixed charge, and the layer was put at the interface by hand. The potentials have no explicit long-range electrostatics. PET-MAD's energies favour large dipoles more than r²SCAN's do, so it probably exaggerates differences between layers. The slab's free faces can set its gap. The melt's height is fixed by an assumed volume for each oxide, which the added thickness mostly repeats.", "note": "This is one small glass. Its step scatters from glass to glass by 0.6 to 1.2 V, depending on the layer, so only the mean of many is a prediction. A state's shares are as the DFT code divides it among the atoms, and another division would give other shares.", "zero_of_the_shifts": "The blank only adds HfO₂ to HfO₂, which should shift nothing, yet its vacuum step lies 0.26 ± 0.05 V from that of the stack with no layer, for an unknown cause. So the zero of these shifts is unsure by about that much, and those from the blank were mostly more negative than the measured ones.", "threshold_shift_of_all_cells_V": {"mean": -0.709, "standard_error": 0.071, "cells": 123, "mean_from_the_stack_with_no_layer": -0.44}, "r2SCAN": {"vacuum_step_hafnia_less_silica_eV": 0.484, "slab_gap_eV": 0.974, "highest_filled_state_shares": {"O": 0.96, "Si": 0.0, "Hf": 0.04, "Sr": 0.0, "Ce": 0.0}, "lowest_empty_state_shares": {"O": 0.03, "Si": 0.0, "Hf": 0.0, "Sr": 0.0, "Ce": 0.97}, "threshold_shift_V": -2.043, "largest_force_left_eV_per_angstrom": 0.107, "dopants": {"Ce": {"effective_coordination_number": 4.72, "oxygen_bond_angstrom": 2.205, "share_of_its_oxygens_on_Si": 0.12, "share_of_its_oxygens_on_Hf": 0.82}, "Sr": {"effective_coordination_number": 5.74, "oxygen_bond_angstrom": 2.564, "share_of_its_oxygens_on_Si": 0.57, "share_of_its_oxygens_on_Hf": 0.57}}, "Si_O_Si_bridges": 41, "oxygens_on_one_Si": 14, "O_O_bonds": 0}, "structure_from_the_learned_potentials": {"cell_angstrom": [10.5, 10.5, 29.0], "elements": "O O Si O O O O Si Si O O Si O O O Si O O Si Si Si O O Si O O O Si O O Si Si O O O O O Si Si O O O Si Si O O Si O O Si O O O O O O O O O Si O Si Si O O O O Si Si O O Si O Hf O Hf O Hf Hf O O Hf Hf O O O O Hf O O O O O O O Hf O Hf O Hf O Hf O O Hf O O Hf O O O Hf O Hf O O O O O Hf O O O Hf O O O O Hf Hf O Hf Hf Hf O O O Hf O O O O O Hf O O O Sr O Ce O Ce Ce O O O O O O Sr O Ce Sr Sr", "tags": "01110100010100111001001000001100110001001010111011101010000110101111011111221112112122221122211211111212211122222222111112111212122112122221122211111111111111111111", "positions_angstrom": [[2.293, 9.936, 7.122], [7.702, 0.598, 9.935], [6.222, 5.541, 12.552], [2.647, 5.852, 10.426], [10.026, 10.475, 7.327], [10.093, 4.821, 14.066], [7.614, 9.796, 6.018], [3.198, 8.731, 6.527], [0.568, 2.601, 8.595], [6.376, 1.734, 16.958], [9.346, 1.275, 5.23], [6.596, 0.898, 15.579], [1.461, 1.271, 8.602], [9.196, 4.045, 5.361], [7.047, 10.478, 12.717], [6.565, 6.676, 9.652], [5.747, 6.798, 13.433], [6.15, 9.936, 8.174], [1.002, 10.329, 8.021], [7.06, 1.568, 12.789], [3.392, 6.002, 7.403], [3.493, 7.612, 7.68], [5.467, 7.811, 9.839], [0.441, 7.893, 5.727], [5.853, 1.203, 6.212], [0.282, 7.858, 7.369], [1.754, 5.787, 7.47], [6.083, 5.442, 6.669], [6.426, 5.635, 10.92], [4.918, 0.053, 10.342], [0.398, 6.431, 8.179], [9.341, 2.633, 6.151], [5.63, 2.174, 12.212], [3.751, 3.394, 10.67], [2.081, 8.043, 5.455], [0.166, 2.857, 7.053], [4.703, 9.292, 6.046], [2.982, 4.478, 9.719], [6.062, 10.117, 6.557], [10.09, 9.16, 5.146], [3.161, 2.556, 13.042], [6.029, 2.026, 8.673], [2.907, 2.249, 14.692], [9.2, 10.286, 5.922], [0.919, 9.387, 9.343], [1.503, 3.733, 9.334], [0.545, 9.741, 10.92], [9.614, 5.577, 7.583], [10.133, 0.541, 11.152], [4.368, 3.187, 12.157], [9.727, 2.491, 9.57], [6.267, 6.156, 8.112], [4.871, 4.605, 12.757], [4.55, 5.86, 6.202], [1.97, 9.763, 11.613], [10.116, 6.56, 5.215], [7.469, 5.895, 5.896], [5.995, 3.833, 6.673], [8.076, 2.392, 7.13], [6.133, 0.531, 9.397], [3.583, 8.558, 14.496], [9.087, 5.544, 6.007], [8.9, 1.467, 10.58], [3.85, 4.76, 8.373], [9.979, 8.563, 11.364], [9.376, 6.173, 12.001], [8.106, 7.25, 9.832], [9.438, 7.162, 10.729], [6.465, 2.39, 7.155], [8.284, 2.237, 11.888], [0.137, 6.563, 9.759], [8.899, 5.803, 13.622], [7.544, 4.932, 13.254], [7.329, 0.039, 18.236], [4.803, 0.614, 21.845], [8.295, 1.876, 23.424], [6.539, 4.359, 20.173], [1.418, 8.347, 19.846], [1.396, 5.023, 15.243], [6.541, 3.027, 23.853], [7.05, 4.327, 17.107], [3.544, 1.197, 19.171], [10.041, 4.461, 22.321], [0.673, 9.732, 18.605], [4.803, 5.864, 21.839], [10.048, 0.585, 23.798], [1.292, 0.619, 21.84], [4.797, 7.123, 23.421], [3.295, 6.046, 15.557], [2.85, 0.663, 17.442], [10.051, 8.276, 23.851], [8.299, 8.592, 22.038], [4.8, 8.59, 22.032], [4.718, 5.439, 17.735], [8.533, 6.116, 18.652], [4.796, 1.876, 23.424], [5.255, 0.127, 18.694], [4.904, 8.69, 19.419], [7.644, 10.281, 16.136], [2.947, 6.676, 17.48], [8.758, 1.303, 18.578], [1.293, 1.876, 23.422], [10.322, 3.359, 17.735], [1.292, 3.343, 22.031], [1.294, 7.127, 23.418], [6.095, 7.02, 19.608], [0.415, 6.618, 15.905], [5.236, 3.482, 17.035], [6.552, 0.586, 23.795], [4.795, 3.338, 22.029], [3.045, 5.834, 23.783], [10.048, 9.713, 22.324], [8.291, 5.869, 21.84], [3.044, 4.457, 22.318], [8.293, 3.342, 22.033], [1.287, 5.867, 21.837], [6.817, 9.378, 20.13], [3.432, 7.206, 19.499], [8.192, 8.661, 18.114], [3.614, 9.74, 16.103], [2.999, 4.582, 20.192], [3.045, 8.274, 23.849], [2.024, 4.818, 17.356], [4.854, 5.326, 19.752], [10.099, 4.362, 20.173], [6.546, 5.834, 23.797], [4.75, 8.342, 17.4], [6.545, 8.276, 23.854], [3.724, 6.782, 13.72], [6.551, 9.709, 22.326], [8.303, 0.618, 21.842], [1.29, 4.13, 19.116], [8.154, 7.631, 19.924], [6.544, 4.461, 22.323], [1.72, 2.178, 19.235], [10.043, 3.028, 23.851], [3.045, 0.584, 23.791], [8.297, 7.124, 23.425], [3.044, 3.025, 23.849], [1.06, 6.887, 18.575], [10.39, 10.196, 16.057], [1.298, 8.593, 22.027], [10.042, 5.835, 23.793], [3.048, 9.709, 22.324], [2.104, 5.578, 13.411], [2.798, 0.654, 14.763], [1.544, 2.98, 15.136], [8.805, 9.46, 13.98], [9.989, 8.358, 20.388], [0.372, 1.196, 17.558], [4.53, 2.894, 18.763], [8.402, 3.942, 18.813], [10.415, 8.234, 17.004], [8.567, 7.112, 14.485], [5.294, 0.065, 15.164], [3.792, 7.915, 11.983], [4.183, 2.938, 15.442], [2.211, 8.442, 16.822], [3.109, 9.722, 20.134], [0.767, 4.504, 11.849], [7.169, 1.901, 14.399], [3.536, 8.502, 10.175], [6.79, 6.777, 16.813], [4.298, 10.301, 12.87]]}, "structure_after_r2SCAN": {"cell_angstrom": [10.5, 10.5, 29.0], "elements": "O O Si O O O O Si Si O O Si O O O Si O O Si Si Si O O Si O O O Si O O Si Si O O O O O Si Si O O O Si Si O O Si O O Si O O O O O O O O O Si O Si Si O O O O Si Si O O Si O Hf O Hf O Hf Hf O O Hf Hf O O O O Hf O O O O O O O Hf O Hf O Hf O Hf O O Hf O O Hf O O O Hf O Hf O O O O O Hf O O O Hf O O O O Hf Hf O Hf Hf Hf O O O Hf O O O O O Hf O O O Sr O Ce O Ce Ce O O O O O O Sr O Ce Sr Sr", "tags": "01110100010100111001001000001100110001001010111011101010000110101111011111221112112122221122211211111212211122222222111112111212122112122221122211111111111111111111", "positions_angstrom": [[2.293, 9.936, 7.122], [7.732, 0.604, 9.922], [6.244, 5.616, 12.524], [2.657, 5.8, 10.481], [10.026, 10.475, 7.327], [10.114, 4.997, 14.13], [7.614, 9.796, 6.018], [3.198, 8.731, 6.527], [0.568, 2.601, 8.595], [6.545, 2.015, 16.889], [9.346, 1.275, 5.23], [6.665, 1.13, 15.532], [1.461, 1.271, 8.602], [9.196, 4.045, 5.361], [7.196, 10.571, 12.759], [6.606, 6.715, 9.637], [5.748, 6.9, 13.338], [6.15, 9.936, 8.174], [1.002, 10.329, 8.021], [7.152, 1.654, 12.768], [3.392, 6.002, 7.403], [3.493, 7.612, 7.68], [5.516, 7.86, 9.807], [0.441, 7.893, 5.727], [5.853, 1.203, 6.212], [0.282, 7.858, 7.369], [1.754, 5.787, 7.47], [6.083, 5.442, 6.669], [6.468, 5.676, 10.888], [4.95, 0.096, 10.333], [0.398, 6.431, 8.179], [9.341, 2.633, 6.151], [5.725, 2.206, 12.125], [3.807, 3.365, 10.624], [2.081, 8.043, 5.455], [0.166, 2.857, 7.053], [4.703, 9.292, 6.046], [2.986, 4.456, 9.728], [6.062, 10.117, 6.557], [10.09, 9.16, 5.146], [3.289, 2.619, 13.031], [6.029, 2.026, 8.673], [2.988, 2.479, 14.702], [9.2, 10.286, 5.922], [0.938, 9.384, 9.33], [1.512, 3.72, 9.328], [0.579, 9.772, 10.904], [9.614, 5.577, 7.583], [10.156, 0.581, 11.103], [4.465, 3.227, 12.101], [9.708, 2.495, 9.51], [6.267, 6.156, 8.112], [4.937, 4.641, 12.7], [4.55, 5.86, 6.202], [2.005, 9.874, 11.566], [10.116, 6.56, 5.215], [7.469, 5.895, 5.896], [5.995, 3.833, 6.673], [8.076, 2.392, 7.13], [6.172, 0.544, 9.391], [3.649, 8.818, 14.472], [9.087, 5.544, 6.007], [8.927, 1.493, 10.554], [3.85, 4.76, 8.373], [10.033, 8.584, 11.35], [9.405, 6.201, 11.988], [8.147, 7.293, 9.806], [9.478, 7.19, 10.725], [6.465, 2.39, 7.155], [8.347, 2.322, 11.826], [0.168, 6.58, 9.751], [8.903, 5.918, 13.62], [7.559, 5.024, 13.255], [7.506, 0.341, 18.181], [5.063, 1.076, 21.802], [8.555, 2.338, 23.381], [6.804, 4.76, 20.138], [1.728, 8.517, 19.928], [1.448, 5.326, 15.297], [6.801, 3.489, 23.81], [7.236, 4.61, 17.089], [3.762, 1.518, 19.196], [10.301, 4.924, 22.279], [0.968, 9.969, 18.743], [5.062, 6.326, 21.796], [10.308, 1.047, 23.755], [1.552, 1.081, 21.798], [5.057, 7.585, 23.378], [3.4, 6.309, 15.541], [3.026, 0.908, 17.501], [10.311, 8.739, 23.808], [8.558, 9.054, 21.995], [5.06, 9.053, 21.99], [4.929, 5.74, 17.699], [8.78, 6.493, 18.564], [5.056, 2.338, 23.381], [5.456, 0.447, 18.661], [5.132, 9.033, 19.399], [7.678, 10.474, 16.069], [3.162, 6.932, 17.478], [8.93, 1.592, 18.55], [1.553, 2.338, 23.38], [10.521, 3.645, 17.77], [1.552, 3.805, 21.988], [1.554, 7.589, 23.375], [6.318, 7.362, 19.528], [0.393, 6.87, 15.961], [5.415, 3.765, 16.99], [6.812, 1.048, 23.753], [5.055, 3.8, 21.986], [3.305, 6.296, 23.74], [10.308, 10.176, 22.282], [8.551, 6.331, 21.798], [3.304, 4.919, 22.276], [8.553, 3.804, 21.99], [1.547, 6.329, 21.795], [7.05, 9.734, 20.098], [3.683, 7.534, 19.504], [8.369, 8.98, 18.093], [3.691, 9.985, 16.138], [3.237, 4.95, 20.14], [3.305, 8.736, 23.806], [2.224, 5.054, 17.288], [5.098, 5.675, 19.721], [10.326, 4.772, 20.141], [6.806, 6.296, 23.754], [4.9, 8.651, 17.371], [6.805, 8.738, 23.812], [3.757, 7.036, 13.72], [6.811, 10.171, 22.284], [8.563, 1.08, 21.799], [1.507, 4.482, 19.096], [8.35, 7.925, 19.937], [6.804, 4.923, 22.28], [1.97, 2.519, 19.22], [10.303, 3.49, 23.808], [3.305, 1.047, 23.748], [8.557, 7.586, 23.382], [3.304, 3.488, 23.806], [1.372, 6.998, 18.659], [10.458, 10.368, 16.275], [1.558, 9.056, 21.984], [10.302, 6.297, 23.75], [3.308, 10.172, 22.281], [2.093, 5.925, 13.439], [2.764, 0.896, 14.858], [1.634, 3.308, 14.968], [8.952, 9.593, 14.115], [10.246, 8.438, 20.284], [0.581, 1.406, 17.663], [4.79, 3.188, 18.73], [8.639, 4.278, 18.774], [10.532, 8.403, 17.279], [8.525, 7.252, 14.415], [5.307, 0.391, 15.134], [3.826, 8.104, 11.934], [4.257, 3.163, 15.462], [2.335, 8.654, 16.847], [3.359, 10.055, 20.127], [0.883, 4.556, 12.022], [7.254, 2.106, 14.336], [3.621, 8.67, 10.141], [7.0, 7.068, 16.797], [4.275, 10.513, 12.884]]}, "run_times": ["melt and quench of 2 cells with the learned potential PET-MAD, 64 runs (164 atoms): 2,319 to 6,924 s each on 4 vCPUs (AMD EPYC, Intel Xeon).", "r²SCAN relaxation, 128 runs (164 atoms): 512 to 8,379 s each on 16 vCPUs (AMD EPYC, Intel Xeon).", "HSE06 single point, 4 runs (164 atoms): 915 to 1,430 s each on 16 vCPUs (Intel Xeon)."]}